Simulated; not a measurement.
{"formula": "PbSnTe2", "space_group": "R3m", "property": "point defect", "of": {"defect": "interstitial H"}, "method": {"name": "DD-RSH-CAM supercell at one k-point, with the atoms held where r²SCAN+rVV10 left them after a search in PBEsol, and corrected for its size", "program": "VASP 6.6.1, with our DFT code for the band gap and the permittivities, our DFT code for the step to the valence-band top, and pydefect 0.10.1 for the correction", "known_error": "Hydrogen's levels were 0.13 eV from measured ones on average in eight semiconductors. Any check of this hybrid's levels against measurement, here or in the notes, used r²SCAN's step from the supercell's highest filled level to the valence-band top. None was repeated with the hybrid's own step, which is used here. That step is calculated in our DFT code, and is taken to be the same in VASP."}, "notes": ["Charges from +1 to −1 were calculated, in a supercell of 48 atoms whose images lie 12.2 Å apart. There, at one mean-value k-point, away from Γ, VASP relaxed 13 defect structures with PBEsol, and then, with r²SCAN+rVV10, the best at each charge that the defect held. A relaxation stops, often at its first step in the second functional, once it is predicted to gain under 4 meV more in the first or 8 meV in the second, and that gain is counted. One that runs out of steps may have up to 50 meV left. The size correction (after Kumagai and Oba) uses a static permittivity of 37 to 45 by axis.", "Only its likeliest places were calculated, so a lower one may have been missed. Only the nearest neighbours are listed, so longer bonds may be left out.", "The remaining notes are on the crystal's structure and ground state.", "Without spin–orbit coupling, the gap in r²SCAN+rVV10 of a compound of Pb, Bi or Po can be far wider than the real one, as it is in PbTe and Bi₂Te₃.", "With spin–orbit coupling a gap in r²SCAN+rVV10 is usually too narrow, so it needn't be nearer the real one than the gap without."], "caution": "Some of these results are doubtful; see the notes after them.", "structure": {"cell": {"a": 4.42, "c": 24.235}, "sites": [["Pb", "3a", 0, 0, 0], ["Sn", "3a", 0, 0, 0.172], ["Te", "3a", 0, 0, 0.5937], ["Te", "3a", 0, 0, 0.7713]], "relaxed_in": "r²SCAN+rVV10", "starting_structure": "a calculated one from the Alexandria database"}, "values": {"host_band_gap_eV": 0.43, "stable_charges": [0, -1], "further_charges_may_be_stable": true, "transition_levels": [{"charges": "0/-1", "above_valence_band_eV": null, "below_conduction_band_eV": null}]}, "ground_state": {"method": "r²SCAN+rVV10", "program": "our DFT code", "energy_above_hull_meV_per_atom": 58, "magnetic_order": "none"}, "notes_on_the_results": {"notes": ["VASP then ran DD-RSH-CAM on three of the defect's structures and on the perfect cell, with the atoms held. Those are the states that were stable in r²SCAN or might become so, and the hybrid hasn't tested any other charge. The valence-band top is the perfect cell's highest level, moved by DD-RSH-CAM's own step from its k-point to the true top, and the gap of 0.4 eV is DD-RSH-CAM's by our DFT code. Spin–orbit coupling is left out, and may narrow that gap by up to about 1 eV. The step from the perfect cell's highest filled level to the valence-band top is 0.06 eV, by two DD-RSH-CAM runs in our DFT code on r²SCAN+rVV10's structures: the perfect supercell at its one k-point, and the crystal's own cell on a k-mesh. Having only one k-point shifts that level, usually downwards through the exact exchange, and counting the step from it cancels that error. DD-RSH-CAM's share of exact exchange falls from 100% at short range to 5% at long range, which is the inverse of the crystal's electronic permittivity, and is half way between at 0.4 Å.", "As the Fermi level rises through the gap, the defect's charge goes from 0 to −1. (0/−1) isn't settled: at a charge of 0, not every starting structure settled in the search for a distortion that traps its hole. It isn't known whether the defect can turn positive.", "Counting from the valence-band top, the study from r²SCAN+rVV10's energies, in HSE06's gap of 0.5 eV, has (0/−1) not settled.", "At a charge of −1, it has 3 Pb at 2.17 to 2.36 Å.", "In DD-RSH-CAM some of the charge is in a band at a charge of 0, so that state is left out.", "These further numbers aren't settled. A state at a charge of 0 isn't counted, since some of the charge is in a band. If it is counted, then by DD-RSH-CAM's own states, at +1, 0 and −1, (0/−1) lies 0.07 eV above the valence-band top. The energy of so spread a hole depends on the cell. At its one k-point, the perfect crystal's highest filled level lies 0.06 eV below the valence-band top, and the hole gains up to 0.08 eV by exchange with itself.", "The remaining notes are on the crystal's structure and ground state.", "Another structure of this formula, one from the Materials Project in space group R-3m, lies 53 meV per atom below the crystal."]}, "run_times": {"this_property": ["Our DFT code, r²SCAN DFPT permittivity and Born charges with their ground state (4 atoms, 196 k-points, 784-point k-mesh for the density and further k-points of its own for the field's response): 97 s on 4 vCPUs (AMD EPYC).", "Our DFT code, RPA@r²SCAN dielectric matrix at one q-point with its ground state (4 atoms, 4 k-points, 1,227 empty bands, 150 eV screening cutoff): 9 s on 16 vCPUs (AMD EPYC).", "Our DFT code, DD-RSH-CAM single point (4 atoms, 108 k-points): 32 s on 16 vCPUs (AMD EPYC).", "Our DFT code, DD-RSH-CAM's screened stand-in single point with band energies (4 atoms, 108 k-points, bands at 9 k-points): 76 s on 16 vCPUs (AMD EPYC).", "Our DFT code, r²SCAN single point, 2 runs (4 atoms): 5 s (75 k-points) and 8 s (338 k-points) on 4 vCPUs (AMD EPYC).", "Our DFT code, r²SCAN single point with band energies, 5 runs (4 atoms, 196 k-points): from 5 s (bands at 4 k-points) to 13 s (bands at 99 k-points) on 4 vCPUs (AMD EPYC), summing to 41 s.", "Our DFT code, HSE06 single point with band energies (4 atoms, 108 k-points, bands at 9 k-points): 86 s on 16 vCPUs (AMD EPYC).", "Our DFT code, r²SCAN DFPT Γ-point phonons, permittivity and Born charges with their ground state (4 atoms, 196 k-points, 784-point k-mesh for the density and further k-points of its own for the field's response): 44 s on 16 vCPUs (AMD EPYC).", "pydefect, finite-size charge corrections, 15 runs: 2 to 3 s each on 4 vCPUs (AMD EPYC), summing to 43 s.", "Our DFT code, DD-RSH-CAM single point of the perfect supercell for the step to the valence-band top (48 atoms, 1 k-point): 17 s on 16 vCPUs (Intel Xeon).", "Our DFT code, DD-RSH-CAM single point with band edges for the step to the valence-band top (4 atoms, 147 k-points): 9 s on 16 vCPUs (Intel Xeon).", "Its runs, timed or not, include those on the perfect crystal, and the semilocal search for the defect's structures."]}}